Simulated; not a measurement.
{"formula": "Sc8Se", "space_group": "P-62m", "property": "surface energy and work function", "of": {"face": "(1 0 -1 0)", "termination": "half a plane of Sc2Se, with Sc at 1.89 Å beneath it as cut"}, "method": {"name": "r²SCAN on a slab", "program": "dft", "known_error": "In our r²SCAN tests, work functions were 0.2 eV too low on average and up to 0.7 (37 faces of 16 crystals), and five elements' mean surface energies within 21% of measurement; compounds' are untested."}, "notes": ["The surface stress is rough: in our test on one face of a metal, it went from 0.8 to 1.9 N/m with the mesh and the thickness.", "The cut leaves half of one plane on each side, and a face that ends in a whole plane can have very different values.", "The cut breaks 24.0 Sc–Sc (3.10 to 3.38 Å) and 13.7 Sc–Se (2.80 to 3.28 Å) bonds per nm², for the two new faces together.", "The slab is bare and stoichiometric. A learned potential (PET-OMat) chose its cut and starting positions, from which r²SCAN relaxed it. A reconstruction may have been missed, and no other thickness was tried."], "values": {"surface_energy_J_per_m2": 1.24, "work_function_eV": 3.54, "tensile_surface_stress_averaged_over_directions_N_per_m": 0.5, "outer_atoms_move_out_from_slab_middle_A": {"Sc": -0.09, "Se": -0.24}}, "structure": {"cell": {"a": 8.313, "c": 3.511}, "sites": [["Sc", "2c", "1/3", "2/3", 0], ["Sc", "3f", 0.2629, 0, 0], ["Sc", "3g", 0.6053, 0, 0.5], ["Se", "1b", 0, 0, 0.5]], "relaxed_in": "r²SCAN", "starting_structure": "a guess, made by putting other elements into another crystal's structure, and relaxing or resizing it with learned potentials", "slab": {"atoms": 36, "thickness_A": 14.4, "surface_cell": {"a": 3.51, "b": 16.63, "gamma": 90.0}}}, "ground_state": {"method": "r²SCAN", "program": "dft", "energy_above_hull_meV_per_atom": 12, "magnetic_order": "none"}, "notes_on_the_results": {"notes": ["Another cut of this face gives 1.22 J/m², as the mean of its two sides."]}, "run_times": {"this_property": ["The learned potential PET-OMat, first guess at the structure, which DFT may not use (9 atoms): 8 s on 4 vCPUs (AMD EPYC).", "The learned potential PET-OMat, screening and relaxations of candidate slabs, 3 runs (at most 112 atoms): from 27 s (1 face) to 2.8 min (8 faces) on 16 vCPUs (AMD EPYC), summing to 4.3 min.", "r²SCAN relaxation in a fixed cell, 5 runs (cell with vacuum): from 32 s (27 atoms, 25 k-points, 5 steps) to 6.1 min (54 atoms, 22 k-points, 5 steps) on 16 vCPUs (AMD EPYC), summing to 9.9 min.", "r²SCAN single point, 7 runs: from 29 s (27 atoms, 49 k-points, cell with vacuum) to 3.5 min (54 atoms, 32 k-points, cell with vacuum) on 16 vCPUs (AMD EPYC), summing to 9.8 min.", "r²SCAN single point, 3 runs (9 atoms): from 33 s (931 k-points) to 1.9 min (1,120 k-points) on 4 vCPUs (AMD EPYC), summing to 3.6 min.", "Together these used 6.6 vCPU-hours.", "These runs were for 5 cuts of its faces together."]}}